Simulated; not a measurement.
{"formula": "BaY2O4", "space_group": "Pnma", "property": "point defect", "of": {"defect": "F on O's site", "site": ["O", "4c", 0.384, 0.25, 0.5183]}, "method": {"name": "HSE06 supercell at one k-point, with the atoms relaxed from where r²SCAN left them after a search in PBEsol, and corrected for its size, with r²SCAN's changes of energy in a larger supercell of 168 atoms", "program": "VASP 6.6.1, with our DFT code for the band gap and the permittivities, and pydefect 0.10.1 for the correction", "known_error": "Twenty donors' levels were 0.13 eV from measured ones on average, but the eight deeper than 0.1 eV were 0.3 off and the worst 1.2; those tests had no larger supercell and no relaxation in the hybrid."}, "notes": ["Only the nearest neighbours are listed, so longer bonds may be left out. An element's sites are numbered in the order in which the structure lists them.", "The remaining notes are on the crystal's structure and ground state.", "The gap in r²SCAN is typically 20 to 30% too narrow, by our tests."], "caution": "Some of these results are doubtful; see the notes after them.", "values": {"host_band_gap_eV": 4.85, "stable_charges": [1, 0], "transition_levels": [{"charges": "+1/0", "above_valence_band_eV": 4.82, "below_conduction_band_eV": 0.03, "kind": "shallow donor"}]}, "structure": {"cell": {"a": 10.412, "b": 3.455, "c": 12.127}, "sites": [["Ba", "4c", 0.2468, 0.25, 0.1491], ["Y", "4c", 0.0735, 0.25, 0.3889], ["Y", "4c", 0.078, 0.25, 0.8911], ["O", "4c", 0.0709, 0.25, 0.5742], ["O", "4c", 0.2906, 0.25, 0.8405], ["O", "4c", 0.384, 0.25, 0.5183], ["O", "4c", 0.4813, 0.25, 0.283]], "relaxed_in": "r²SCAN", "starting_structure": "a calculated one from the Materials Project"}, "ground_state": {"method": "r²SCAN", "program": "our DFT code", "energy_above_hull_meV_per_atom": 0, "magnetic_order": "none"}, "notes_on_the_results": {"notes": ["Charges from +1 to −1 were calculated, in a supercell of 84 atoms whose images lie 10.4 Å apart. There, at one mean-value k-point, away from Γ, VASP relaxed 37 defect structures with PBEsol, and then, with r²SCAN, the best at each charge that the defect held. A relaxation stops, often at its first step in the second functional, once it is predicted to gain under 4 meV more in the first or 8 meV in the second, and that gain is counted. One that runs out of steps may have up to 50 meV left. The size correction (after Kumagai and Oba) uses a static permittivity of 17.5 to 18.7 by axis. Each of three sites of O had its own search through the charges. The numbers here are for the site O3, on which the defect costs least in r²SCAN, to within 0.05 eV, at a charge of +1. Of the four sites that O has, only three were calculated.", "VASP then relaxed the perfect cell and two of the defect's structures in HSE06, on the same lattice. The perfect cell's atoms moved by up to 0.01 Å, which gained 0.02 eV, and the defect's structures were given the same moves beforehand. The valence-band top is the perfect cell's highest level, moved by r²SCAN's step from its k-point to the true top. The gap of 4.85 eV is HSE06's by our DFT code on r²SCAN's structure, plus the 0.01 eV by which relaxing widened it at the cell's k-point.", "With r²SCAN, VASP also relaxed the states that are stable or nearly so in a larger supercell, of 168 atoms whose images lie 14.7 Å apart, and corrected them likewise. That changed their energies by −0.02 eV at +1. HSE06 wasn't run in that cell, and its energies at those charges are given the same changes.", "As the Fermi level rises through the gap, the defect's charge goes from +1 to 0. (+1/0) is shallow: no deeper state of its electron was found, and a hydrogen-like model with a calculated band mass of 0.63 free-electron masses binds it by roughly 0.027 eV. No negative state was found to be stable in the gap.", "Counting from the valence-band top, the study from r²SCAN's energies, in HSE06's gap of 4.84 eV on r²SCAN's structure, has (+1/0) shallow, about 0.027 eV from the conduction-band bottom by a hydrogen-like model.", "At a charge of +1, it has 3 Y at 2.44 to 2.48 Å, 2 Ba at 2.76 Å and 2 O at 2.95 Å, where O had 3 Y at 2.29 to 2.35 Å, 2 Ba at 2.71 Å and 2 O at 2.99 Å.", "In HSE06 some of the charge is in a band at a charge of 0, so that state is left out.", "The defect's own relaxation in HSE06 gained 0.00 eV at +1.", "At a charge of −1 the extra electrons spread widely from each of the search's usual starting structures that settled in PBEsol, whose conduction band lies too low. So four distorted starting structures were relaxed again at a k-point where that band lies 0.87 eV higher. None gave a settled structure with those electrons localised in the gap. A DX centre isn't ruled out.", "The levels on the other sites are only for information, and are from r²SCAN's energies in the first supercell, counted from HSE06's valence-band top. On O1 it costs 0.03 eV more in mid-gap, and has (+1/0) shallow, about 0.027 eV from the conduction-band bottom by a hydrogen-like model. On O2 it costs 0.29 eV more in mid-gap, and has (+1/0) shallow, about 0.027 eV from the conduction-band bottom by a hydrogen-like model.", "These further numbers aren't settled. A state at a charge of 0 isn't counted, since some of the charge is in a band. If it is counted, then by HSE06's own states, at +1 and 0, (+1/0) lies 0.08 eV inside the conduction band. The energy of so spread an electron depends on the cell. At its one k-point, the perfect crystal's lowest empty level lies 0.28 eV above the conduction-band bottom, and the electron gains up to 0.10 eV by exchange with itself.", "A shallow level's depth isn't the hybrid's own, since the model takes its mass and permittivity from the study in r²SCAN. HSE06 often makes so wide a gap too narrow, by a few tenths of an eV or, in the widest, by over 2 eV, so levels may lie further from one edge or both than is given, and one just inside the true gap may be missed.", "The remaining notes are on the crystal's structure and ground state.", "Learned potentials relaxed some other structures of this formula and put them higher, and DFT didn't calculate them, so one may still be lower."]}, "run_times": {"this_property": ["Our DFT code, r²SCAN single point (28 atoms, 24 k-points): 22 s on 4 vCPUs (Intel Xeon 6975P-C).", "Our DFT code, HSE06 single point with band energies (28 atoms, 12 k-points, bands at 4 k-points): 2.0 min on 16 vCPUs (AMD EPYC).", "Our DFT code, r²SCAN single point with band energies (28 atoms, 48 k-points, bands at 4 k-points): 22 s on 4 vCPUs (Intel Xeon 6975P-C).", "Our DFT code, r²SCAN DFPT Γ-point phonons, permittivity and Born charges with their ground state (28 atoms, 24 k-points, further k-points of its own for the field's response): 56 s on 16 vCPUs (AMD EPYC).", "pydefect, finite-size charge corrections, 38 runs: 2 to 4 s each on 4 vCPUs, summing to 93 s.", "Its runs, timed or not, include those on the perfect crystal, and the semilocal search for the defect's structures."]}}